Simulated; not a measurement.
{"material": "amorphous SiO₂/largely crystalline HfO₂ with an oxide layer of 75% Hg and 25% Ta", "family": "dipole layers between amorphous silica and largely crystalline hafnia", "design": {"dopant": "Hg", "codopant": "Ta", "share": 25}, "added_cations_1e14_per_cm2": {"Hg": 5.44, "Ta": 1.81}, "method": "Learned potentials made this structure. NEP89 quenched the two films, and PET-MAD relaxed them, and then, with every mass set to 25 u, melted the middle of the stack at 5000 K, held it at 3200 K for 4.5 ps, cooled it to 1400 K in 9 ps and then to 100 K, and relaxed it. r²SCAN at 500 eV (PAW, Γ point, dipole correction) then relaxed it for up to 12 steps, towards 0.12 eV/Å. Atoms tagged 0 stayed where the potentials put them, and those tagged 2 moved as one body. The undoped stacks' and crystalline oxides' values were calculated beforehand in the DFT code, with the same PAW files. A threshold shift is the vacuum step of a blank, which is the same stack with a layer of HfO₂, less this stack's.", "check_against_measurements": "This method missed its check: for six elements, differences between mean shifts were 0.32 V off, where 0.25 was allowed and predicting no change gives 0.44. That supports a large change's direction, and not its size. The other quantities are unchecked. No measured shift was compared for Hg.", "limits": "There is no silicon channel, gate metal or fixed charge, and the layer was put at the interface by hand. The potentials have no explicit long-range electrostatics. PET-MAD's energies favour large dipoles more than r²SCAN's do, so it probably exaggerates differences between layers. The slab's free faces can set its gap. The melt's height is fixed by an assumed volume for each oxide, which the added thickness mostly repeats.", "note": "This is one small glass. Its step scatters from glass to glass by 0.6 to 1.2 V, depending on the layer, so only the mean of many is a prediction. A state's shares are as the DFT code divides it among the atoms, and another division would give other shares.", "zero_of_the_shifts": "The blank only adds HfO₂ to HfO₂, which should shift nothing, yet its vacuum step lies 0.26 ± 0.05 V from that of the stack with no layer, for an unknown cause. So the zero of these shifts is unsure by about that much, and those from the blank were mostly more negative than the measured ones.", "r2SCAN": {"vacuum_step_hafnia_less_silica_eV": -1.712, "slab_gap_eV": 2.988, "highest_filled_state_shares": {"Si": 0.0, "O": 0.82, "Hf": 0.02, "Hg": 0.14, "Ta": 0.01}, "lowest_empty_state_shares": {"Si": 0.02, "O": 0.49, "Hf": 0.03, "Hg": 0.45, "Ta": 0.01}, "threshold_shift_V": -0.69, "largest_force_left_eV_per_angstrom": 0.097, "dopants": {"Hg": {"effective_coordination_number": 2.3, "oxygen_bond_angstrom": 2.043, "share_of_its_oxygens_on_Si": 0.54, "share_of_its_oxygens_on_Hf": 0.46}, "Ta": {"effective_coordination_number": 5.04, "oxygen_bond_angstrom": 1.943, "share_of_its_oxygens_on_Si": 0.25, "share_of_its_oxygens_on_Hf": 0.75}}, "Si_O_Si_bridges": 38, "oxygens_on_one_Si": 20, "O_O_bonds": 0}, "structure_from_the_learned_potentials": {"cell_angstrom": [10.5, 10.5, 29.0], "elements": "Si O O O O O Si Si Si O O Si O O O O Si O Si O O Si Si O O O Si O O Si O O Si Si O Si O Si O O Si Si Si O O O O O Si O O O O O O O O O Si O O O Si O Si O Si O O O Si O Hf Hf Hf O O O O O O O O O O O O Hf Hf Hf O O Hf Hf Hf O Hf Hf O Hf Hf O O O O O Hf O O O Hf Hf O Hf O O O Hf O Hf O O O O O O O O Hf O O O O O O Hf Hf Hf O Hf O O O O O O Hg Hg O O Hg O Ta Hg O O O O O O Ta Hg Hg", "tags": "1110001011101001010110000001010001111000110010010101001010110110100101012222112221122111111211222121212111221111211122122111122222122121222111221111111111111111111", "positions_angstrom": [[0.426, 9.854, 11.241], [9.306, 5.189, 9.66], [3.892, 2.535, 10.823], [1.648, 9.165, 5.519], [3.771, 7.743, 5.141], [7.476, 1.032, 5.782], [9.98, 0.911, 19.126], [8.667, 5.42, 8.195], [6.661, 7.977, 15.16], [7.319, 1.272, 16.274], [6.322, 3.607, 11.011], [5.131, 8.196, 5.928], [7.971, 4.853, 14.28], [7.151, 5.95, 8.075], [3.136, 3.356, 7.084], [9.678, 10.221, 15.038], [9.757, 3.975, 6.173], [1.924, 9.644, 10.678], [4.71, 3.02, 7.056], [6.239, 1.158, 10.258], [1.524, 4.338, 9.261], [0.182, 9.459, 6.135], [2.316, 7.725, 5.837], [6.136, 0.165, 7.804], [9.752, 8.157, 5.798], [8.655, 4.036, 7.361], [6.038, 0.501, 6.245], [1.702, 7.504, 13.033], [9.465, 2.635, 5.368], [0.278, 4.67, 10.282], [4.958, 1.707, 6.118], [1.26, 6.576, 5.418], [10.224, 6.617, 5.983], [0.398, 7.042, 12.239], [6.07, 6.823, 16.068], [5.385, 2.556, 10.183], [10.274, 0.284, 10.064], [5.891, 5.716, 7.086], [1.317, 1.88, 8.386], [0.708, 3.971, 6.89], [5.892, 10.331, 9.371], [8.972, 6.169, 14.608], [0.189, 0.71, 8.545], [9.818, 6.382, 7.554], [4.003, 0.092, 16.364], [0.458, 9.828, 7.711], [9.933, 0.17, 5.419], [4.305, 10.095, 9.692], [9.016, 1.282, 6.136], [5.751, 8.188, 13.81], [6.062, 6.858, 5.912], [3.971, 8.86, 12.067], [9.345, 1.273, 7.756], [4.539, 5.926, 7.978], [3.521, 7.632, 9.806], [2.402, 7.455, 7.448], [0.344, 0.155, 12.644], [9.585, 5.311, 5.245], [3.415, 9.078, 10.572], [0.802, 5.926, 11.148], [4.741, 8.423, 7.499], [9.897, 6.319, 13.295], [2.662, 9.705, 16.002], [5.104, 2.772, 8.601], [0.394, 0.496, 14.23], [5.697, 9.625, 5.422], [1.774, 3.389, 7.955], [10.254, 8.376, 11.503], [5.662, 4.224, 6.487], [10.319, 3.354, 11.117], [3.788, 7.325, 8.254], [6.802, 9.116, 9.971], [4.436, 4.558, 23.419], [7.936, 9.81, 23.437], [6.185, 1.893, 22.322], [7.936, 0.778, 22.045], [6.192, 4.827, 19.808], [9.328, 8.608, 17.518], [6.187, 8.516, 23.806], [4.437, 3.304, 21.834], [7.939, 8.559, 21.852], [5.706, 4.22, 16.201], [4.718, 10.226, 18.879], [6.183, 5.705, 23.852], [6.182, 0.459, 23.858], [2.44, 4.646, 19.728], [4.124, 5.766, 13.333], [3.551, 7.611, 13.617], [6.126, 5.648, 17.739], [5.78, 0.411, 17.291], [7.343, 10.05, 18.374], [4.436, 0.777, 22.037], [9.602, 5.974, 18.097], [0.846, 3.527, 19.677], [4.435, 9.812, 23.434], [0.935, 0.778, 22.038], [0.935, 4.559, 23.424], [7.827, 3.686, 19.781], [4.438, 8.557, 21.85], [4.296, 8.516, 19.771], [7.934, 4.557, 23.422], [9.646, 4.713, 19.888], [2.686, 0.462, 23.855], [6.306, 2.246, 20.18], [7.732, 6.839, 18.403], [0.95, 6.967, 18.2], [2.687, 7.147, 22.331], [9.682, 3.266, 23.798], [9.864, 9.95, 19.783], [0.968, 1.522, 19.061], [4.636, 3.319, 19.746], [2.746, 5.984, 18.255], [9.689, 8.518, 23.808], [8.012, 8.504, 19.557], [9.343, 2.083, 20.076], [6.835, 9.388, 15.939], [7.936, 6.033, 22.039], [9.685, 1.896, 22.326], [6.191, 7.903, 20.236], [9.687, 7.149, 22.332], [2.687, 5.706, 23.852], [2.618, 7.297, 20.168], [9.707, 7.406, 20.124], [0.376, 4.242, 17.813], [2.489, 9.8, 19.907], [2.687, 3.266, 23.79], [0.931, 3.305, 21.84], [9.687, 0.461, 23.859], [2.686, 1.895, 22.321], [7.935, 3.306, 21.837], [4.825, 2.126, 17.918], [9.685, 5.706, 23.852], [0.937, 6.03, 22.038], [9.516, 0.97, 17.586], [0.936, 8.556, 21.85], [0.957, 8.518, 19.605], [0.936, 9.812, 23.433], [6.186, 7.148, 22.331], [6.184, 3.264, 23.791], [2.911, 0.798, 18.488], [4.36, 4.59, 18.19], [1.87, 9.734, 17.437], [4.437, 6.031, 22.034], [2.686, 8.518, 23.804], [1.803, 10.458, 14.836], [4.428, 7.124, 18.279], [7.793, 3.184, 15.688], [6.45, 8.707, 11.907], [2.487, 2.39, 17.196], [8.129, 7.566, 14.605], [3.741, 2.761, 12.756], [0.193, 2.094, 14.385], [3.835, 3.536, 16.43], [5.962, 5.195, 13.809], [7.917, 4.388, 17.853], [2.758, 5.087, 16.396], [3.725, 2.897, 14.702], [9.622, 5.905, 16.042], [3.046, 2.077, 20.149], [3.153, 8.277, 15.447], [8.65, 10.05, 16.622], [8.304, 3.294, 11.134], [0.404, 3.128, 16.101]]}, "structure_after_r2SCAN": {"cell_angstrom": [10.5, 10.5, 29.0], "elements": "Si O O O O O Si Si Si O O Si O O O O Si O Si O O Si Si O O O Si O O Si O O Si Si O Si O Si O O Si Si Si O O O O O Si O O O O O O O O O Si O O O Si O Si O Si O O O Si O Hf Hf Hf O O O O O O O O O O O O Hf Hf Hf O O Hf Hf Hf O Hf Hf O Hf Hf O O O O O Hf O O O Hf Hf O Hf O O O Hf O Hf O O O O O O O O Hf O O O O O O Hf Hf Hf O Hf O O O O O O Hg Hg O O Hg O Ta Hg O O O O O O Ta Hg Hg", "tags": "1110001011101001010110000001010001111000110010010101001010110110100101012222112221122111111211222121212111221111211122122111122222122121222111221111111111111111111", "positions_angstrom": [[0.555, 9.945, 11.23], [9.309, 5.202, 9.661], [3.961, 2.486, 10.828], [1.648, 9.165, 5.519], [3.771, 7.743, 5.141], [7.476, 1.032, 5.782], [10.286, 1.124, 19.034], [8.667, 5.42, 8.195], [6.927, 8.178, 15.063], [7.61, 1.483, 16.205], [6.357, 3.639, 10.988], [5.131, 8.196, 5.928], [8.204, 5.028, 14.248], [7.151, 5.95, 8.075], [3.136, 3.356, 7.084], [9.972, 10.44, 14.967], [9.757, 3.975, 6.173], [2.023, 9.699, 10.621], [4.71, 3.02, 7.056], [6.332, 1.19, 10.242], [1.529, 4.339, 9.256], [0.182, 9.459, 6.135], [2.316, 7.725, 5.837], [6.136, 0.165, 7.804], [9.752, 8.157, 5.798], [8.655, 4.036, 7.361], [6.038, 0.501, 6.245], [1.928, 7.545, 12.92], [9.465, 2.635, 5.368], [0.307, 4.745, 10.273], [4.958, 1.707, 6.118], [1.26, 6.576, 5.418], [10.224, 6.617, 5.983], [0.578, 7.138, 12.174], [6.371, 7.031, 15.999], [5.441, 2.563, 10.168], [10.309, 0.317, 10.072], [5.891, 5.716, 7.086], [1.317, 1.88, 8.386], [0.708, 3.971, 6.89], [5.977, 10.357, 9.367], [9.206, 6.342, 14.546], [0.189, 0.71, 8.545], [9.818, 6.382, 7.554], [4.282, 0.286, 16.271], [0.458, 9.828, 7.711], [9.933, 0.17, 5.419], [4.4, 10.116, 9.68], [9.016, 1.282, 6.136], [5.948, 8.372, 13.761], [6.062, 6.858, 5.912], [4.115, 8.942, 12.034], [9.345, 1.273, 7.756], [4.539, 5.926, 7.978], [3.566, 7.655, 9.808], [2.402, 7.455, 7.448], [0.573, 0.313, 12.585], [9.585, 5.311, 5.245], [3.506, 9.11, 10.554], [0.868, 6.058, 11.015], [4.741, 8.423, 7.499], [10.14, 6.386, 13.249], [2.932, 9.913, 15.913], [5.104, 2.772, 8.601], [0.679, 0.702, 14.152], [5.697, 9.625, 5.422], [1.774, 3.389, 7.955], [10.38, 8.49, 11.55], [5.662, 4.224, 6.487], [10.358, 3.49, 11.201], [3.788, 7.325, 8.254], [6.926, 9.153, 9.917], [4.764, 4.8, 23.312], [8.264, 10.052, 23.331], [6.514, 2.135, 22.216], [8.264, 1.02, 21.938], [6.517, 5.042, 19.711], [9.639, 8.813, 17.438], [6.516, 8.758, 23.7], [4.765, 3.547, 21.728], [8.268, 8.802, 21.745], [6.002, 4.411, 16.115], [5.032, 10.451, 18.786], [6.512, 5.947, 23.745], [6.511, 0.701, 23.752], [2.743, 4.877, 19.62], [4.384, 5.892, 13.246], [3.744, 7.707, 13.579], [6.453, 5.848, 17.651], [6.071, 0.61, 17.189], [7.633, 10.237, 18.263], [4.764, 1.019, 21.93], [9.928, 6.202, 18.022], [1.181, 3.729, 19.554], [4.764, 10.054, 23.327], [1.264, 1.021, 21.931], [1.264, 4.801, 23.318], [8.159, 3.913, 19.68], [4.767, 8.799, 21.744], [4.625, 8.74, 19.67], [8.263, 4.8, 23.316], [9.98, 4.93, 19.791], [3.014, 0.704, 23.748], [6.635, 2.469, 20.069], [8.05, 7.042, 18.321], [1.273, 7.189, 18.104], [3.016, 7.39, 22.225], [10.011, 3.508, 23.691], [10.17, 10.167, 19.691], [1.275, 1.713, 18.976], [4.962, 3.532, 19.642], [3.072, 6.223, 18.164], [10.017, 8.76, 23.701], [8.327, 8.713, 19.46], [9.655, 2.303, 19.974], [7.13, 9.592, 15.828], [8.265, 6.275, 21.932], [10.014, 2.138, 22.22], [6.514, 8.12, 20.136], [10.016, 7.391, 22.226], [3.016, 5.948, 23.746], [2.946, 7.526, 20.06], [10.031, 7.626, 20.016], [0.675, 4.454, 17.699], [2.813, 10.016, 19.807], [3.016, 3.508, 23.683], [1.26, 3.548, 21.734], [10.015, 0.703, 23.752], [3.014, 2.137, 22.214], [8.264, 3.548, 21.731], [5.126, 2.338, 17.816], [10.014, 5.948, 23.746], [1.266, 6.273, 21.932], [9.797, 1.178, 17.503], [1.265, 8.798, 21.744], [1.278, 8.746, 19.503], [1.264, 10.055, 23.327], [6.515, 7.39, 22.224], [6.513, 3.506, 23.685], [3.217, 1.016, 18.396], [4.674, 4.823, 18.11], [2.136, 9.978, 17.341], [4.766, 6.273, 21.927], [3.014, 8.76, 23.698], [2.099, 10.664, 14.728], [4.756, 7.355, 18.183], [8.097, 3.366, 15.609], [6.614, 8.809, 11.857], [2.772, 2.66, 17.171], [8.368, 7.741, 14.457], [3.894, 2.842, 12.741], [0.52, 2.302, 14.285], [4.133, 3.766, 16.367], [6.219, 5.359, 13.741], [8.229, 4.587, 17.75], [3.083, 5.333, 16.3], [3.986, 3.075, 14.665], [9.873, 6.137, 15.973], [3.349, 2.315, 20.048], [3.374, 8.456, 15.386], [8.945, 10.248, 16.546], [8.343, 3.383, 11.174], [0.702, 3.335, 15.999]]}, "run_times": ["melt and quench of 2 cells with the learned potential PET-MAD, 64 runs (163 atoms): 2,090 to 4,747 s each on 4 vCPUs (AMD EPYC, Intel Xeon).", "r²SCAN relaxation, 121 runs (163 atoms): 178 to 1,068 s each on 16 vCPUs (AMD EPYC, Intel Xeon).", "HSE06 single point, 3 runs (163 atoms): 569 to 988 s each on 16 vCPUs (AMD EPYC, Intel Xeon)."]}